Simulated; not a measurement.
{"formula": "Cs10O3Br4", "space_group": "I4/mmm", "property": "relaxed structure and formation energy", "method": {"name": "r²SCAN+rVV10", "program": "dft"}, "notes": ["A learned potential took the relaxation's first steps, and DFT finished it. No distortion of lower symmetry was looked for, except any that an order of spins or orbitals brings, so the crystal may be unstable against one.", "The hull is built from a list of measured and predicted phases of these elements, in the same method. Most of those were relaxed by a learned potential and then loosely by DFT, which in a few left the potential's cell as it was.", "A label such as Cs1 counts that element's sites, in the structure's order.", "The formation energy is relative to bcc Cs, O₂ molecules and solid Br₂.", "Our list of phases has no other structure of this formula, so none was compared."], "caution": "Some of these results are doubtful; see the notes after them.", "values": {"formation_energy_eV_per_atom": -1.571, "energy_above_hull_meV_per_atom": 62, "cohesive_energy_eV_per_atom": 2.88, "band_gap_eV": 0.89, "gap_is_direct": true, "least_direct_gap_eV": 0.89, "density_g_per_cm3": 4.3, "volume_Å3_per_atom": 38.53, "magnetic_order": "none", "dimensions_of_bonding": 3, "is_polar": false, "nearest_neighbours_Å": {"Cs–O": 2.67, "Cs–Br": 3.73}, "neighbours": {"Cs1": "2 O at 2.84 Å (180° apart) and 4 Br at 3.92 Å [CsO₂Br₄ octahedron]", "Cs2 and Cs4": "2 O at 2.84 to 3.00 Å (168 to 180° apart), 8 Cs at 3.93 to 4.11 Å and 4 Br at 3.73 to 4.03 Å [CsO₂Br₄ octahedron, uneven bonds, angles 85 to 99°]", "Cs3": "1 O at 2.67 Å and 5 Br (1 at 3.77 and 4 at 4.06 Å) [CsOBr₅ octahedron, uneven bonds, angles 82 to 98°]", "O1 and O2": "6 Cs at 2.67 to 3.00 Å", "Br1": "9 Cs (4 at 3.73, 1 at 3.77 and 4 at 4.06 Å)", "Br2": "12 Cs (4 at 3.92, 4 at 4.02 and 4 at 4.03 Å)"}, "lowest_mixture_of_other_formulas": [{"formula": "Cs3OBr", "space_group": "P6_3/mmc", "share_of_atoms": 0.882, "formation_energy_eV_per_atom": -1.576, "structure_is_from": "the Materials Project"}, {"formula": "CsBr", "space_group": "Pm-3m", "share_of_atoms": 0.118, "formation_energy_eV_per_atom": -2.06, "structure_is_from": "the Materials Project"}], "energy_above_that_mixture_meV_per_atom": 62}, "structure": {"cell": {"a": 5.689, "c": 40.474}, "sites": [["Cs", "4c", 0, 0.5, 0], ["Cs", "4e", 0, 0, 0.0701], ["Cs", "4e", 0, 0, 0.2101], ["Cs", "8g", 0, 0.5, 0.137], ["O", "2a", 0, 0, 0], ["O", "4e", 0, 0, 0.1441], ["Br", "4e", 0, 0, 0.3033], ["Br", "4e", 0, 0, 0.4333]], "relaxed_in": "r²SCAN+rVV10", "before_relaxation": {"source": "a calculated one from the Alexandria database", "space_group": "I4/mmm", "cell": {"a": 5.884, "c": 41.727}, "sites": [["Cs", "4c", 0, 0.5, 0], ["Cs", "4e", 0, 0, 0.0698], ["Cs", "4e", 0, 0, 0.2091], ["Cs", "8g", 0, 0.5, 0.1392], ["O", "2a", 0, 0, 0], ["O", "4e", 0, 0, 0.1439], ["Br", "4e", 0, 0, 0.3022], ["Br", "4e", 0, 0, 0.4327]]}}, "notes_on_the_results": {"notes": ["The relaxed crystal is itself among the listed phases, one from Alexandria.", "No moments survive from a start with parallel spins.", "The band gap is direct, at Γ.", "At its size, the gap in r²SCAN+rVV10 is typically 20 to 40% too narrow, by our tests, and can be under half the real one."], "on_the_method": {"known_error": "On compounds with a large volume per atom in our tests, it missed measured formation enthalpies by 0.06 eV per atom and volumes by 1.7% on average. Its competing phases and elements may have used any of our builds. Put on one zero, their energies agreed within 0.13 meV per atom in nine of ten, but about one magnetic run in fifty ended in another state."}}, "run_times": {"relaxation_and_ground_state": ["The learned potential PET-MAD, first guess at the structure, which DFT may not use (17 atoms): 13 s on 4 vCPUs (AMD EPYC).", "r²SCAN+rVV10 single point (17 atoms, 25 k-points, spin-polarised): 35 s on 4 vCPUs (Intel Xeon).", "r²SCAN+rVV10 relaxation, 2 runs (17 atoms): 21 s (81 k-points, 2 steps) and 22 s (25 k-points, 7 steps) on 16 vCPUs (Intel Xeon).", "r²SCAN+rVV10 single point with band energies, 2 runs (17 atoms, 49 k-points): 9 s (bands at 6 k-points) and 14 s (bands at 33 k-points) on 16 vCPUs (Intel Xeon).", "r²SCAN+rVV10 single point with band energies, 2 runs (17 atoms, 49 k-points, bands at 4 k-points): 21 to 33 s each on 4 vCPUs (Intel Xeon).", "Together these used 24 vCPU-minutes."]}}